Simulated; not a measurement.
{"series": "The residual resistivity of WC (WC type) with vacancies on sites of C", "what_changes": "their number", "about": "These values are gathered from the members' own records, and the series may have further members that aren't given here. A pair of members is compared in the methods that have both. The methods disagree on it if two put it in opposite orders, each by more than any stated margin, and it's otherwise too close to tell if one is within that margin. Signs are counted likewise. A percentage is null where the mean size is within the margin. Agreement between methods doesn't show that they're right.", "quantities": [{"quantity": "the residual resistivity, in µΩ·cm", "methods_and_checks": ["The Kubo–Greenwood formula on plane-wave DFT in VASP, with our own extrapolation from an added scattering rate η to none, in three random supercells of about 200 sites, with their atoms at rest after relaxations by a learned potential and then PBEsol. The cells' scatter leaves a value unsure by several per cent or more, in all the methods alike, so close members' order is unsure. We didn't calculate whether a crystal would hold so much disorder. We compared about 680 of our results with about 3 defects for each 100 sites, in PBEsol, with the dilute limit by another method and program, which they needn't match exactly. In hosts with ample carriers, about 530 defects with no spin gave a median of 0.99 times that limit, with four fifths between 0.78 and 1.22 times, and all between 0.3 and 2.5. Another 70 weak scatterers, whose limit is under 5 µΩ·cm, gave 0.8 to 2.3 times, and 34 that were run with spin 0.2 to 1.9. In semimetals and other hosts with few carriers, 46 gave 0.1 to 3.3 times. That leaves out the cases that we call unresolved and ten whose guests lay in another place, and no larger amount was compared. The functionals share these errors, so their spread is no bound on them. This method narrowly passed its lab check on crystals. r²SCAN (or PBEsol, for three with moments) was off by a factor of 1.32 on average, where our limit for passing is 1.35, against the measured residual resistivities of 21 crystals with 2 to 26% of vacancies or solutes. It gave 0.6 to 1.3 times the measured value, but 3.5 times for one nitride whose perfect crystal is unstable. It put in the right order all ten pairs that differ only in amount, and whose measured values differ by over 20%. None had interstitials or exchanged atoms, and none was of NiAl, TiN, Ru, Mo, Rh or Ir."], "members": [{"member": "2.9 for each 100 of all its sites, which is 6% of its C sites", "note": "In r²SCAN, PBEsol and LDA the cells differ so much that the value is over 15% unsure. In r²SCAN, PBEsol and LDA a higher range of η moves the value by over 20%.", "r²SCAN": 54.6, "PBEsol": 60.4, "LDA": 56.9}, {"member": "5.9 for each 100 of all its sites, which is 12% of its C sites", "note": "In r²SCAN, PBEsol and LDA a higher range of η moves the value by over 20%.", "r²SCAN": 113.0, "PBEsol": 113.0, "LDA": 110.0}, {"member": "11.8 for each 100 of all its sites, which is 24% of its C sites", "r²SCAN": 171.0, "PBEsol": 164.0, "LDA": 161.0}], "agreement": {"margin": 2.0, "all methods": {"on_each_member's_sign": {"agree": 3, "disagree": 0}, "on_each_pair's_order": {"agree": 3, "disagree": 0}}, "PBEsol against r²SCAN": {"on_each_member's_sign": {"agree": 3, "disagree": 0}, "on_each_pair's_order": {"agree": 3, "disagree": 0}, "mean_difference": -0.4, "mean_absolute_difference_as_percent_of_the_mean_size": 3.8, "mean_absolute_difference_in_changes_between_members_as_percent_of_their_mean_size": 11.0}, "LDA against r²SCAN": {"on_each_member's_sign": {"agree": 3, "disagree": 0}, "on_each_pair's_order": {"agree": 3, "disagree": 0}, "mean_difference": -3.57, "mean_absolute_difference_as_percent_of_the_mean_size": 4.5, "mean_absolute_difference_in_changes_between_members_as_percent_of_their_mean_size": 10.6}}}]}